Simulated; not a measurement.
{"property": "capture of carriers at a defect's level", "host": "silicon", "formula": "Si", "space_group": "Fd-3m", "defect": "a vacancy of Si next to an interstitial F", "symbol": "v_Si–F_i", "level": "(0/-1)", "series": ["Capture at the levels of v_Si–F_i in silicon", "Capture at the (0/-1) level of v_Si in silicon, alone and with a neighbouring defect", "Capture at the (0/-1) level of F_i in silicon, alone and with a neighbouring defect"], "method": "Every value is calculated by DFT, and not measured, in our plane-wave PAW DFT code. Each is under its method's name: the screened hybrid HSE06; DD-r²SCAN, which is r²SCAN with a share of 1/ε∞ = 0.089 of unscreened exact exchange; the middle-range hybrid HISS; or plain r²SCAN, whose gap is too narrow. The cell has 216 sites, on r²SCAN's lattice, with a shifted 2×2×2 k-mesh and smooth cutoffs centred on 510 eV (HSE06 and HISS) and 570 eV (DD-r²SCAN and r²SCAN). Each charge's start came from a search of many sites, shapes and spins in r²SCAN and HSE06, on an earlier build. HSE06 relaxed those starts. To find two states that a downhill path joins, one charge's structure is then given the other charge and relaxed. Each method relaxed both states at those spins, and followed each along the line through the minima, with closed shells kept unpolarised. Lower electronic states were searched for at both minima's structures, and not at the other points. The points take a looser SCF tolerance than the default, which moved a test's energy by under 0.2 meV. Where the carrier leaves its orbital on the defect, the difference of the two curves is extended as a straight line. Levels have Kumagai and Oba's correction (Phys. Rev. B 89, 195205), and count from that method's own band edges. Cross-sections follow Alkauskas, Yan and Van de Walle (Phys. Rev. B 90, 075202), on each method's anharmonic curves. All take HSE06's electron–phonon coupling with the bands within 26 meV of the edge, uncorrected for the cell's charge, and a point charge's Sommerfeld factor at HSE06's harmonic mean mass. That analysis is by our own code. There is no spin–orbit coupling, dispersion term, vibrational entropy or narrowing of the gap by vibrations.", "lab_check": {"result": "This kind missed most of the marks that were set before it was compared with measurements. Only its levels passed. The figures are HSE06's, mostly for Si, Ge and GaN, and no gate oxide or silicon nitride was checked.", "levels": "Passed in HSE06 and DD-r²SCAN, and missed in the other two. 55 of 57 were found, and missed by 0.13 eV on average (10% of the gap), and by up to 0.67. DD-r²SCAN's missed by 0.13, HISS's by 0.18 and r²SCAN's by 0.28. Differences within a host missed by 0.14 eV, which is 90% of their mean size, though those over 0.2 eV had the right sign in 93% of pairs. The only three in oxides (Ga₂O₃ and ZnO) were all about 0.4 eV too shallow (34 to 71% of their depth). HSE06's gaps of GaN and AlN are 8% too narrow, and the other hybrids' 5 to 16% too wide. Oxides' gaps may be further off.", "relaxation_energies": "Missed. 20 were too large by 0.17 eV on average (53% of the measured mean), as an offset and not a factor, and the other hybrids' were larger still. In GaN about 0.07 eV of that comes from how the measured ones are defined. Changes within a host were good to 28%, and those over 0.1 eV had the right sign in 96% of pairs. Ten phonon energies were 37% too low, largely as they leave out the ions beyond the cell.", "light": "Missed. All 16 energies were too low, by 0.45 eV on average (17%; DD-r²SCAN's missed by 12% and HISS's by 11%) and by up to 1.3 in ZnO, though changes over 0.2 eV within a host all had the right sign. Ten widths in GaN were within 11% on average, but their order was unreliable.", "cross_sections": "Missed badly. 30 of 44 got a value. The 16 that release under three times their relaxation energy were off by a median factor of 10, and by up to 10⁵. The other 14 were off by a median factor of about 6,000, and by up to 10¹⁰ or more, nearly all too low, as were all 7 at attractive centres.", "barriers": "Missed. The cross-sections' own had a value for only 11, which missed by 0.02 eV on average, or as much as their size. Of the 16 classical barriers on the curves, 8 were under 0.1 eV, and the rest were 0.12 to 2.3 eV. So a high barrier or a small cross-section here doesn't show that the real capture is slow."}, "known_error": "A random sample, of 69 levels of 25 defects, was repeated in HSE06 in a cell about twice as large, at one k-point. In gaps over 2 eV the levels moved by 0.3% of the gap on average, the relaxation energies by 1.5% of their mean and the barriers by 5% of theirs. In narrower gaps those were 1.3%, 7% and 27%, the last mostly in a few cases. Cross-sections typically moved under twofold, but at worst by over 10⁵ (in Ge). By the later, fuller set of those repeats, about one in nine distances between the minima, and one in seven Huang–Rhys factors, moved by 10% or more. Searching 26 crossings in all coordinates changed their barriers by about 20% of their mean, and lowered 5 by over 0.1 eV. In a small cell, VASP's HSE06 repeated 172 sums of the two relaxation energies to 0.3% of their mean in the wider gaps, and to 0.5% in the narrower. In one more it ended in another electronic state, and was 55% higher. A barrier that rests on an extended curve is rough. Searching 61 defects again, with three times the random moves, found a lower state at 7 of their 183 stable charges (4%).", "definitions": "Q is the mass-weighted distance along the straight line from the higher charge's minimum (x = 0) to the lower's (x = 1). A charge's relaxation energy is its energy at the other's structure above its own minimum. Its phonon energy is from the cell's curvature along Q about that minimum, and its Huang–Rhys factor counts the phonons in its relaxation. A barrier on the curves is the least classical energy at which the two states meet, with the carrier at its band's edge. Tunnelling or a crossing off the line can make a real activation energy far lower, and a repulsive centre's field adds to it. Marcus's is (released − λ)²/4λ, for the mean relaxation energy λ, where the two are within twofold. A capture is inverted if it releases more than the final charge's relaxation energy. Light's energies are vertical ones, between the level and that band's edge. They're given where they lie in the gap and both charges keep the carrier on the defect, and don't show that it glows. A width is at half height, for a Gaussian. It takes one vibration along the line for all those in the cell, and so is narrower than they would give wherever soft and stiff ones both take part. A cross-section is for direct capture by many phonons alone, into one final structure, and is the coefficient over √(3kT/m), with the density-of-states mass. It leaves out capture through excited or hydrogen-like states, other vibrations, Auger capture and light, so a real one can be far larger. The carrier is taken to be in its band, though many oxides trap holes by themselves. A host's atom between the sites, with an empty site beside it, has sometimes just swung aside by about 1 Å, with its bonds whole. A small v is a vacancy.", "notes_with_values_in_HSE06_unless_they_name_another_method": ["Some of these results are doubtful; see the notes after them."], "band_gap_eV": {"HSE06": 1.14, "DD-r²SCAN": 1.15, "HISS": 1.42, "r²SCAN": 0.77}, "level_above_valence_band_eV": {"HSE06": 0.94, "DD-r²SCAN": 0.88, "HISS": 1.11, "r²SCAN": 0.68}, "distance_between_the_minima_u½Å": {"HSE06": 4.18, "DD-r²SCAN": 2.82, "HISS": 3.99, "r²SCAN": 2.77}, "longest_move_of_an_atom_Å": {"HSE06": 0.34, "DD-r²SCAN": 0.24, "HISS": 0.38, "r²SCAN": 0.23}, "states": [{"charge": 0, "net_spin_μB": 1, "structure_in_HSE06": "One F lies between the sites, with 1 Si at 1.63 Å. A 4-fold site of Si is empty, 1.07 Å from the F.", "relaxation_energy_eV": {"HSE06": 0.17, "DD-r²SCAN": 0.15, "HISS": 0.02, "r²SCAN": 0.11}, "phonon_energy_meV": {"HSE06": 13, "DD-r²SCAN": 13, "HISS": 13, "r²SCAN": 12}, "Huang_Rhys_factor": {"HSE06": 14.0, "DD-r²SCAN": 12.0, "HISS": 1.8, "r²SCAN": 8.9}}, {"charge": -1, "net_spin_μB": 2, "structure_in_HSE06": "One F lies between the sites, with 1 Si at 1.62 Å. A 4-fold site of Si is empty, 1.05 Å from the F.", "relaxation_energy_eV": {"HSE06": 0.22, "DD-r²SCAN": 0.19, "HISS": 0.27, "r²SCAN": 0.15}, "phonon_energy_meV": {"HSE06": 12, "DD-r²SCAN": 15, "HISS": 13, "r²SCAN": 13}, "Huang_Rhys_factor": {"HSE06": 18.0, "DD-r²SCAN": 13.0, "HISS": 20.0, "r²SCAN": 11.0}}], "electron_capture": {"reaction": "v_Si–F_i(0) + e⁻ → v_Si–F_i(-1)", "centre": "neutral", "energy_released_eV": {"HSE06": 0.2, "DD-r²SCAN": 0.27, "HISS": 0.31, "r²SCAN": 0.09}, "barrier_rests_on_an_extended_curve_in": "DD-r²SCAN and HISS", "barrier_on_the_curves_eV": {"HSE06": 0.0, "DD-r²SCAN": 0.01, "HISS": 0.0, "r²SCAN": 0.01}, "Marcus's_barrier_eV": {"HSE06": 0.0, "DD-r²SCAN": 0.01, "r²SCAN": 0.0}, "emitted_light_eV": {"DD-r²SCAN": 0.08}, "absorbed_light_that_frees_the_carrier_eV": {"HSE06": 0.37, "DD-r²SCAN": 0.42, "HISS": 0.34, "r²SCAN": 0.2}, "no_cross_section": "No usable electron–phonon coupling was obtained."}, "hole_capture": {"reaction": "v_Si–F_i(-1) + h⁺ → v_Si–F_i(0)", "centre": "attractive", "energy_released_eV": {"HSE06": 0.94, "DD-r²SCAN": 0.88, "HISS": 1.11, "r²SCAN": 0.68}, "barrier_rests_on_an_extended_curve_in": "HSE06 and r²SCAN", "barrier_on_the_curves_eV": {"HSE06": 1.2, "DD-r²SCAN": "not found, as the level stops moving", "HISS": "not found, as the level stops moving", "r²SCAN": 0.94}, "Marcus's_barrier_eV": {"HSE06": 0.7, "DD-r²SCAN": 0.74, "r²SCAN": 0.6}, "emitted_light_eV": {"HSE06": 0.77, "DD-r²SCAN": 0.73, "HISS": 1.09, "r²SCAN": 0.58}, "its_width_at_0_K_eV": {"DD-r²SCAN": 0.1}, "absorbed_light_that_frees_the_carrier_eV": {"DD-r²SCAN": 1.07, "HISS": 1.38}, "doubts_on_the_cross_section": "In HSE06 the capture releases over three times its relaxation energy, where one vibration gives far too little, and other routes usually take over. An attractive centre often captures much faster through its hydrogen-like states.", "direct_multiphonon_cross_section_at_300_K_cm²": {"HSE06": "under 1e-24", "r²SCAN": 1.1e-24}, "in_HSE06": {"coupling_eV_per_u½Å": 0.0037, "coupling_taken_at": "v_Si–F_i(0)", "Sommerfeld_factor_at_300_K": 6.9}}, "agreement_between_methods": {"the_level_lies": {"in the gap's upper half": "HSE06, DD-r²SCAN, HISS and r²SCAN"}, "the_lower_barrier_on_the_curves_is": {"the electron's": "HSE06 and r²SCAN"}, "the_electron's_capture_is": {"not inverted": "HSE06 and r²SCAN", "inverted": "DD-r²SCAN and HISS"}, "the_hole's_capture_is": {"inverted": "HSE06, DD-r²SCAN, HISS and r²SCAN"}, "range_of_λ_among_the_hybrids_as_percent_of_its_mean": 30}, "atoms_in_HSE06": {"orbital_that_takes_the_carrier": "By Löwdin's projections at x = 0.5 and one k-point, which can make like atoms differ, it has 28% on Si2 (mostly p) and 26% on Si3 (mostly p), and 8% on the half of the atoms that is furthest from the defect.", "bonds_and_near_distances_that_change_most_Å_from_0_to_-1": ["Si2–Si3 2.991 → 3.628", "Si4–Si3 3.833 → 3.631", "Si2–Si4 3.832 → 3.633", "Si5–Si3 2.492 → 2.360", "Si6–Si2 2.492 → 2.360", "Si5–Si7 2.434 → 2.367", "Si6–Si8 2.433 → 2.367", "Si8–Si10 2.401 → 2.363", "Si7–Si9 2.401 → 2.363"], "shortest_distances_between_a_vacancy's_neighbours_Å": ["Si–Si 2.99 → 3.63 (3.85 in the perfect crystal)", "Si–Si 3.83 → 3.63 (3.85 in the perfect crystal)", "Si–Si 3.83 → 3.63 (3.85 in the perfect crystal)", "Si–Si 4.02 → 4.09 (3.85 in the perfect crystal)", "Si–Si 4.02 → 4.09 (3.85 in the perfect crystal)", "Si–Si 4.24 → 4.09 (3.85 in the perfect crystal)"], "columns": "atom | place at x = 0, in Å from the defect's middle | move to x = 1, in Å | moments at x = 0 and 1, in μB", "nearest_atoms": ["F1 | 0.25 0.25 0.40 | 0.10 0.10 -0.19 | 0.03 0.05", "Si1 | 1.26 1.26 1.19 | 0.03 0.02 -0.04 | 0.01 0.00", "Si2 | 0.78 -1.34 -1.85 | 0.20 -0.26 0.10 | 0.02 0.35", "Si3 | -1.34 0.77 -1.85 | -0.25 0.20 0.11 | 0.02 0.35", "Si4 | -1.73 -1.73 1.03 | 0.13 0.14 -0.20 | 0.49 0.35", "Si5 | -2.77 2.26 -0.44 | -0.16 0.15 0.01 | 0.00 0.04", "Si6 | 2.26 -2.77 -0.44 | 0.15 -0.16 0.01 | 0.00 0.05", "Si7 | -4.22 3.72 -1.74 | -0.09 0.09 -0.01 | 0.00 0.03", "Si8 | 3.72 -4.22 -1.74 | 0.09 -0.09 -0.01 | 0.00 0.03", "Si9 | -5.63 5.13 -0.41 | -0.05 0.05 0.01 | 0.00 0.01", "Si10 | 5.13 -5.64 -0.41 | 0.05 -0.05 0.01 | 0.00 0.01"]}, "curves_in_HSE06": {"columns": "x | Q in u½Å | the cell's energy in eV above its own minimum, of v_Si–F_i(0) | of v_Si–F_i(-1). Brackets mark a point that the curve leaves out, as one charge's electrons are changing their state there or before it, and a dash one that wasn't obtained.", "points": ["-1.55 | -6.45 | 2.708 | –", "-1.29 | -5.40 | 1.492 | –", "-0.99 | -4.12 | 0.665 | (1.124)", "-0.70 | -2.92 | 0.267 | (0.727)", "0.00 | 0.00 | 0.000 | 0.222", "0.25 | 1.04 | 0.019 | 0.127", "0.50 | 2.09 | 0.068 | 0.060", "0.75 | 3.13 | 0.141 | 0.017", "1.00 | 4.18 | (0.173) | 0.000", "1.74 | 7.29 | (0.308) | 0.230", "2.16 | 9.02 | – | 0.635", "2.64 | 11.02 | – | 1.426", "3.11 | 13.01 | – | 2.626"]}, "host_crystal": {"primitive_cell_Å": ["0.0000 2.7221 -2.7221", "-2.7221 -2.7221 0.0000", "0.0000 2.7221 2.7221"], "supercell_matrix": [[-3, -6, -3], [-3, 0, 3], [-3, 0, -3]], "nearest_image_Å": 16.3, "means_over_directions_in_HSE06": {"optical_permittivity": 11.22, "static_permittivity": 11.2}, "masses_of_one_band_and_valley_in_HSE06": {"electron": {"density_of_states": 0.32, "harmonic_mean": 0.26}, "hole": {"density_of_states": 0.57, "harmonic_mean": 0.22}}}, "notes_on_the_results": {"notes_with_values_in_HSE06_unless_they_name_another_method": ["At the other charge's structure v_Si–F_i(0) has a lower electronic state than the one whose values are given: by 0.05 eV in DD-r²SCAN (net spin 1 μB).", "v_Si–F_i(-1) has parallel spins that are shared among several atoms, which a hybrid's single determinant may favour too much.", "In the search for starts v_Si–F_i(-1) had another spin within 0.1 eV, so its spin is undecided.", "In HSE06 and r²SCAN the carrier changes its orbital on the defect between the minima. The curves keep to one orbital, so barriers beyond that change are less sure.", "In DD-r²SCAN and HISS the level stops moving along the line before it reaches the valence band. An excited state, which an extended curve may follow, or other motions could still take it there, so this doesn't show that holes are captured slowly."]}, "run_times": ["HSE06 relaxation and search for lower electronic states in our DFT code, 3 runs (216 atoms): 50 to 90 s each on one H200.", "HSE06 in our DFT code: both charges' relaxations, the points of both curves, and the searches for lower electronic states (216 atoms): 588 s on one H200.", "HSE06 relaxation of the perfect supercell, and band edges in the primitive cell, in our DFT code (216 atoms): 22 s on one H200.", "HSE06 electron–phonon couplings with the band edges in our DFT code (216 atoms): 669 s on one H200.", "DD-r²SCAN in our DFT code: both charges' relaxations, the points of both curves, and the searches for lower electronic states (216 atoms): 1,284 s on one H200.", "DD-r²SCAN relaxation of the perfect supercell, and band edges in the primitive cell, in our DFT code (216 atoms): 26 s on one H200.", "HISS in our DFT code: both charges' relaxations, the points of both curves, and the searches for lower electronic states (216 atoms): 794 s on one H200.", "HISS relaxation of the perfect supercell, and band edges in the primitive cell, in our DFT code (216 atoms): 36 s on one H200.", "r²SCAN in our DFT code: both charges' relaxations, the points of both curves, and the searches for lower electronic states (216 atoms): 3,248 s on 32 vCPUs (AMD EPYC).", "r²SCAN relaxation of the perfect supercell, and band edges in the primitive cell, in our DFT code (216 atoms): 57 s on 32 vCPUs (AMD EPYC)."]}